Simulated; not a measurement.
{"material": "a (001) superlattice of rock-salt MgO and BeO, with 3 and 1 planes of cations in turn, stress-free", "wanted": "its permittivity, soft modes and gap, as a capacitor's dielectric", "series": ["a (001) superlattice of rock-salt MgO and BeO, stress-free: the number of planes of each changes", "a (001) superlattice of rock-salt MgO and another oxide, with 3 and 1 planes of cations in turn, stress-free: that oxide changes", "a (hkl) superlattice of rock-salt MgO and BeO, with 3 and 1 planes of cations in turn, stress-free: the layers' plane changes"], "method": "Plane-wave PAW DFT in VASP 6.6.1 (a patched build, r10 and r13), at 0 K and without spin, in a neutral periodic cell, Mg₆Be₂O₈. It has a cutoff of 600 eV, mostly the GW potentials, a correction for Pulay stress, and 18 k-points, moved a quarter of a step off Γ. The learned potential PET-MAD searched for distortions from 34 shaken starts, and PBEsol relaxed its lowest 2 minima and went on from the lowest. Each functional relaxed the atoms and the lattice itself, and went on downhill wherever a vibration at Γ was unstable, alone or with a strain, whose stiffness was taken from the learned potential. So only distortions with this cell's period were tried. PBEsol then relaxed the cell again from the lowest minimum of at least eight more searches, each four times as long as the first and from another seed. None ended in another form of this phase that was clearly lower. PBEsol had put another form of the rock-salt cell, with 0.7% less volume, within 1 meV per formula unit of its own, so r²SCAN+rVV10 and the LDA then relaxed it too. That gave no minimum of this phase over 0.5 meV per formula unit below the one that each functional already had, which may be such a form itself. Lower forms may remain. Force constants are by central differences: along all 45 directions in PBEsol, and along the soft and polar ones (19 in r²SCAN+rVV10 and 14 in the LDA) in the others, with PBEsol's between the rest. Optical permittivities and Born charges are by perturbation theory, which VASP doesn't have for meta-GGAs. So each permittivity that is labelled r²SCAN+rVV10 has that functional's structure and forces, but PBEsol's optical part and Born charges on that structure. For fields of 1 MV/cm, the atoms are relaxed at fixed strain under the field's forces on their zero-field Born charges, with the symmetry that the field leaves. Gaps are on a finer mesh through Γ. A hybrid's is for the r²SCAN+rVV10 structure, as PBEsol's gap there plus the hybrid's change from it on a coarse mesh. The dielectric-dependent hybrid is PBE0 with its share of exact exchange set to 1 over PBEsol's mean optical permittivity there.", "definitions": "Permittivities are relative and at fixed strain, for one domain with classical ions at 0 K, and have no part from moving walls, hopping defects or carriers. a, b and c are the conventional axes of the ideal rock-salt structure, as this cell deforms them. Where it shears them, values along a, b and c are along the three perpendicular directions that lie nearest to them. A mean is a third of the trace. A numerical range is for every force constant being 0.1 eV/Å² stiffer or softer, and a permittivity is given as over a value where a direction that carries a dipole is too flat to resolve. The permittivity between two fields is the change in electric displacement over the change in field, each applied to the relaxed cell. An axis's soft mode is the lowest transverse vibration that gives at least a tenth of the ions' permittivity along it, or else the one that gives most. Where several give about a tenth, a slight change in the forces can change which that is. A negative frequency is an imaginary one. A polar distortion is one that allows a polarisation which the ions on their ideal sites wouldn't, and may be only a dopant's off-centring. Shifts are from the nearest ideal sites, less the anions' mean shift. Their polarisation has no part from the electrons, and includes that of the atoms that move around a dopant or vacancy, which isn't ferroelectricity. Space groups hold within 0.012 Å, and coordinations are Hoppe's effective ones. A cell's framework is the bonds of the cations on Mg's sites, up to 1.3 times each one's mean length. The cell counts as its phase while it keeps most of the ideal framework's bonds, gains few others, and keeps roughly its shape, so it may be tilted, distorted, or rebuilt around a dopant.", "known_errors": ["Against measurements, where the first method is judged by marks that were set beforehand. In these checks alone, a cell with any polar distortion counts as having a 1/ε of 0, since none of the measured crystals is ferroelectric.", "1/ε of rock-salt oxides at room temperature, in r²SCAN+rVV10, PBEsol and the LDA: 4 values are off by a mean 20%, 32% and 29%, or with signs −18%, −32% and −27% (mark 20%). That passes.", "1/ε between undoped oxides or their axes, in r²SCAN+rVV10, PBEsol and the LDA: 20 changes are off by 23%, 24% and 26% of their mean size (mark 50%); the sign is right in 20, 20 and 20 of 20 (mark 80%). That passes. Scored again afterwards, with each polar cell's own permittivity: 20 changes are off by 24%, 26% and 26% of their mean size; the sign is right in 20, 19 and 20 of 20.", "The permittivity in a field has no check against measurements for such oxides.", "Undoped oxides' soft modes at room temperature, in r²SCAN+rVV10, PBEsol and the LDA: 11 values are off by a mean 17%, 27% and 15%, or with signs −14%, −27% and −9% (mark 15%). That misses.", "Undoped oxides' lattice constants at room temperature, in r²SCAN+rVV10, PBEsol and the LDA: 12 values are off by a mean 0.2%, 0.3% and 1.2%, or with signs −0.2%, −0.3% and −1.2% (mark 0.5%). That passes.", "Undoped oxides' optical permittivity, which for the first method is PBEsol's on its structure, in r²SCAN+rVV10, PBEsol and the LDA: 7 values are off by a mean 15%, 16% and 15%, or with signs 15%, 16% and 15% (mark 10%). That misses.", "Undoped oxides' gaps, mostly optical ones, in HSE06, the dielectric-dependent hybrid, r²SCAN+rVV10, PBEsol and the LDA: 18 values are off by a mean 8%, 6%, 29%, 42% and 40%, or with signs −2.6%, 3.0%, −29%, −42% and −40% (mark 10%); 11 changes are off by 38%, 20%, 38%, 48% and 43% of their mean size (mark 50%); the sign is right in 10, 11, 10, 9 and 10 of 11 (mark 80%). That passes.", "No superlattice has a check against measurements.", "Measured films of about Mg₁₃Be₃O₁₆ have a permittivity of 18 (Lee and others), nearly twice MgO's, which this method misses: r²SCAN+rVV10 gives about 9.6, against MgO's 9.5.", "A finer k-mesh moved a soft mode's force constant by up to 0.1 eV/Å² in rutile, anatase and SrTiO₃, which is about 3% of a permittivity of 100, and 30% of one of 1,000. Equivalent axes can differ by as much. Four cases were repeated whole on finer meshes, which moved their gaps by under 1%.", "In the first 63 repeats in Quantum ESPRESSO, with other potentials, PBEsol's 1/ε differed by a median 3%. Soft crystals differed more: KTaO₃'s permittivity was about 330 here and 2,500 there, and BaO's 109 and 75.", "The learned potential slightly favours polar forms. Of the first 135 cells that were searched again from another seed, two ended lower, by 1 and 4 meV per formula unit. "], "doubts": ["Some of these results are doubtful; see the notes after them."], "static_permittivity_normal_to_the_layers": {"r²SCAN+rVV10": 12.0, "PBEsol": 17.7, "LDA": 34.6}, "static_permittivity_along_a_b_c": {"r²SCAN+rVV10": [9.35, 9.03, 12.0], "PBEsol": [10.2, 10.2, 17.7], "LDA": [9.93, 9.74, 34.6]}, "mean_static_permittivity": {"r²SCAN+rVV10": 10.1, "PBEsol": 12.7, "LDA": 18.1}, "principal_static_permittivities": {"r²SCAN+rVV10": [8.77, 9.35, 12.3], "PBEsol": [9.77, 10.2, 18.1], "LDA": [9.74, 9.93, 34.6]}, "optical_permittivity_along_a_b_c": {"PBEsol on the r²SCAN+rVV10 structure": [3.16, 3.14, 3.24], "PBEsol": [3.18, 3.17, 3.27], "LDA": [3.14, 3.14, 3.21]}, "normal to the layers": {"static_permittivity's_numerical_range": {"r²SCAN+rVV10": [11.8, 12.2], "PBEsol": [17.2, 18.3], "LDA": [32.6, 36.8]}, "permittivity_between_fields_of_±1_MV_per_cm": {"r²SCAN+rVV10": 12.0, "PBEsol": 17.8, "LDA": 33.9}, "polarisation_gained_in_each_field_uC_per_cm2": {"r²SCAN+rVV10": [0.97, 0.97], "PBEsol": [1.49, 1.49], "LDA": [2.91, 2.91]}, "energy_stored_in_each_field_J_per_cm3": {"r²SCAN+rVV10": [0.48, 0.48], "PBEsol": [0.74, 0.74], "LDA": [1.43, 1.43]}}, "soft_mode_along_a_b_c_per_cm": {"r²SCAN+rVV10": [404, 401, 256], "PBEsol": [302, 288, 195], "LDA": [309, 302, 176]}, "its_share_of_the_ions'_permittivity": {"r²SCAN+rVV10": [0.43, 0.2, 0.28], "PBEsol": [0.13, 0.14, 0.28], "LDA": [0.27, 0.22, 0.84]}, "the_cell's_lowest_and_highest_optical_vibration_per_cm": {"PBEsol": [179, 862]}, "gap_eV": {"r²SCAN+rVV10": 5.39, "PBEsol": 4.47, "LDA": 4.94, "HSE06": 6.35, "dielectric-dependent hybrid": 7.75}, "dielectric-dependent_hybrid's_share_of_exact_exchange": 0.315, "space_group": {"r²SCAN+rVV10": "P2_1, with a polar distortion", "PBEsol": "P2_1, with a polar distortion", "LDA": "Pmc2_1, with a polar distortion"}, "a_b_c_A": {"r²SCAN+rVV10": [4.21, 4.198, 4.053], "PBEsol": [4.244, 4.238, 4.018], "LDA": [4.206, 4.201, 3.918]}, "angles_deg": {"r²SCAN+rVV10": [91.0, 90.0, 90.0], "PBEsol": [90.7, 90.0, 90.0], "LDA": [90.0, 90.0, 90.0]}, "volume_per_formula_unit_A3": {"r²SCAN+rVV10": 17.91, "PBEsol": 18.07, "LDA": 17.31}, "mean_polar_shift_of_Mg_along_a_b_c_A": {"r²SCAN+rVV10": [0.074, 0.0, 0.0], "PBEsol": [0.08, 0.0, 0.0], "LDA": [0.081, 0.0, 0.0]}, "polarisation_of_the_ions'_shifts_by_formal_charges_uC_per_cm2": {"r²SCAN+rVV10": 27.7, "PBEsol": 27.4, "LDA": 27.6}, "what_explains_them_in_r²SCAN+rVV10": {"by_element": {"Mg": {"mean_bond_A": 2.084, "shortest_bond_A": 1.989, "coordination": 5.9, "largest_shift_A": 0.12, "mean_PBEsol_born_charge_along_a_b_c_e": [1.98, 1.98, 1.94]}, "Be": {"mean_bond_A": 1.591, "shortest_bond_A": 1.557, "coordination": 2.9, "largest_shift_A": 0.64, "mean_PBEsol_born_charge_along_a_b_c_e": [1.89, 1.65, 2.14]}, "O": {"largest_shift_A": 0.3, "mean_PBEsol_born_charge_along_a_b_c_e": [-1.95, -1.9, -1.99]}}, "framework's_bonds": {"ideal": 48, "lost": 6, "new": 0}, "valence_edge": {"over_the_mean_potential_at_the_oxygen_cores_eV": 121.58, "elements'_shares": {"O": 0.97}}, "conduction_edge": {"over_the_mean_potential_at_the_oxygen_cores_eV": 126.98, "elements'_shares": {"O": 0.49, "Mg": 0.31, "Be": 0.2}}}, "changes": {"from": "rock-salt MgO, stress-free", "1000 over the mean static permittivity": {"r²SCAN+rVV10": -7.0, "PBEsol": -20.4, "LDA": -51.0, "methods_agree_on_the_sign": "yes"}, "the gap, in eV": {"r²SCAN+rVV10": -0.36, "PBEsol": -0.18, "LDA": -0.1, "HSE06": -0.31, "dielectric-dependent hybrid": -0.36, "methods_agree_on_the_sign": "yes"}}, "r²SCAN+rVV10_structure": {"cell_A": [[4.21, 0.0, 0.0], [0.0, 4.198, -0.038], [0.0, -0.075, 8.106]], "fractional_positions": {"Mg": "0.9943 0.9814 0.9911; 0.9977 0.4978 0.2516; 0.4977 0.0022 0.2484; 0.5052 0.4987 0.9926; 0.0052 0.0013 0.5074; 0.4943 0.5186 0.5089", "Be": "0.0763 0.4009 0.7832; 0.5763 0.0991 0.7168", "O": "0.4972 0.5011 0.2504; 0.4926 0.9914 0.9988; 0.9983 0.4938 0.9798; 0.9972 0.9989 0.2496; 0.4383 0.4428 0.7509; 0.4983 0.0062 0.5202; 0.9926 0.5086 0.5012; 0.9383 0.0572 0.7491"}}, "notes_on_the_results": {"doubts": ["The functionals differ more than twofold on the static permittivity normal to the layers.", "The functionals end in different space groups, which adds to their differences."]}, "run_times": ["a search with the learned potential PET-MAD, 3 runs (8 to 16 atoms): 26 to 73 s each on 16 vCPUs (AMD EPYC).", "PBEsol relaxation in VASP, 10 runs (8 to 16 atoms): 9 to 86 s each on 16 vCPUs (AMD EPYC, Intel Xeon).", "PBEsol forces on displaced atoms in VASP, 3 runs (16 atoms): 86 to 374 s each on 16 vCPUs (AMD EPYC).", "r²SCAN+rVV10 relaxation in VASP, 4 runs (8 to 16 atoms): 57 to 583 s each on 16 vCPUs (AMD EPYC, Intel Xeon).", "PBEsol permittivity and Born charges by perturbation theory in VASP, 3 runs (16 atoms): 98 to 119 s each on 16 vCPUs (AMD EPYC, Intel Xeon).", "r²SCAN+rVV10 forces on displaced atoms in VASP, 8 runs (16 atoms): 198 to 427 s each on 16 vCPUs (AMD EPYC, Intel Xeon).", "r²SCAN+rVV10 relaxation under constant forces in VASP (16 atoms): 254 s on 16 vCPUs (AMD EPYC).", "PBEsol relaxation under constant forces in VASP (16 atoms): 43 s on 16 vCPUs (AMD EPYC).", "LDA relaxation in VASP, 4 runs (8 to 16 atoms): 5 to 142 s each on 16 vCPUs (AMD EPYC, Intel Xeon).", "LDA forces on displaced atoms in VASP, 4 runs (16 atoms): 28 to 109 s each on 16 vCPUs (AMD EPYC).", "LDA permittivity and Born charges by perturbation theory in VASP (16 atoms): 81 s on 16 vCPUs (AMD EPYC).", "LDA relaxation under constant forces in VASP (16 atoms): 77 s on 16 vCPUs (AMD EPYC).", "a search with the learned potential PET-MAD, 8 runs (16 atoms): 57 to 93 s each on 32 vCPUs (AMD EPYC, Intel Xeon).", "r²SCAN+rVV10 levels on a fine mesh in VASP (16 atoms): 286 s on 16 vCPUs (AMD EPYC).", "PBEsol levels on a fine mesh in VASP, 4 runs (8 to 16 atoms): 25 to 112 s each on 16 vCPUs (AMD EPYC, Intel Xeon).", "LDA levels on a fine mesh in VASP (16 atoms): 53 s on 16 vCPUs (AMD EPYC).", "HSE06 single point in VASP, 3 runs (8 to 16 atoms): 30 to 233 s each on 32 vCPUs (AMD EPYC).", "dielectric-dependent hybrid single point in VASP (16 atoms): 286 s on 32 vCPUs (AMD EPYC)."]}